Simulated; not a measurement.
{"formula": "HfTiO4", "space_group": "I4_1/a", "property": "point defect", "of": {"defect": "Fe on Hf's site"}, "method": {"name": "HSE06 supercell at one k-point, with the atoms held where r²SCAN left them after a search in PBEsol, and corrected for its size", "program": "VASP 6.6.1, with our DFT code for the band gap and the permittivities, and pydefect 0.10.1 for the correction", "known_error": "Twelve levels of V to Ni in five semiconductors, none an oxide or halide, lay 0.2 eV too near the valence band on average and up to 0.75."}, "notes": ["Charges from +4 to −4 were calculated, in a supercell of 96 atoms whose images lie 9.9 Å apart. There, at one mean-value k-point, away from Γ, VASP relaxed 55 defect structures with PBEsol, and then, with r²SCAN, the best at each charge that the defect held. A relaxation stops, often at its first step in the second functional, once it is predicted to gain under 4 meV more in the first or 8 meV in the second, and that gain is counted. One that runs out of steps may have up to 50 meV left. The size correction (after Kumagai and Oba) uses a static permittivity of 16 to 34 by axis.", "Only the nearest neighbours are listed, so longer bonds may be left out.", "The remaining notes are on the crystal's structure and ground state.", "In a wide-gap oxide of Ti, V, Nb, Ta, Mo or W, the gap in r²SCAN is typically 0 to 15% below the measured edge of absorption, by our tests."], "caution": "Some of these results are doubtful; see the notes after them.", "structure": {"origin_choice": 2, "cell": {"a": 4.944, "c": 10.421}, "sites": [["Hf", "4a", 0, 0.25, 0.125], ["Ti", "4b", 0, 0.25, 0.625], ["O", "16f", 0.1862, 0.0172, 0.2885]], "relaxed_in": "r²SCAN", "starting_structure": "a calculated one from the Alexandria database"}, "values": {"host_band_gap_eV": 4.97, "stable_charges": null, "transition_levels": [{"charges": "+3/+1", "above_valence_band_eV": null, "below_conduction_band_eV": null}, {"charges": "+1/0", "above_valence_band_eV": 0.56, "below_conduction_band_eV": 4.4}, {"charges": "0/-1", "above_valence_band_eV": 0.64, "below_conduction_band_eV": 4.32}, {"charges": "-1/-2", "above_valence_band_eV": 3.1, "below_conduction_band_eV": 1.86}]}, "ground_state": {"method": "r²SCAN", "program": "our DFT code", "energy_above_hull_meV_per_atom": 19, "magnetic_order": "none"}, "notes_on_the_results": {"notes": ["VASP then ran HSE06 on eleven of the defect's structures and on the perfect cell, with the atoms held. Those are the states that were stable in r²SCAN or might become so, with any other spin that lay lowest in PBEsol but that neither of the two could hold, and the hybrid hasn't tested any other charge. The valence-band top is the perfect cell's highest level, moved by r²SCAN's step from its k-point to the true top, and the gap of 5.0 eV is HSE06's by our DFT code. These values leave out spin–orbit coupling, which hardly changes the ground state's gap.", "The study in r²SCAN has these doubts. The closed shell at a charge of +2 came out unstable beside a stable open one, from whose structure it wasn't started. So a lower form or spin of it may have been missed, and its energy and levels aren't settled. That charge may be the lowest in mid-gap, so the energy there isn't settled. Whether a charge more positive than −3 is stable isn't known, since that turns on an energy that this method can't give. The hybrid ran only on its structures, so a level beside a charge of +2 isn't settled here either.", "As the Fermi level rises through the gap, the defect's charge seems to go from +3 to +1, then 0, then −1, then −2. (+3/+1) isn't settled, and came out 0.45 eV above the valence-band top and 4.52 eV below the conduction-band bottom. It takes more than one electron at once (negative U), and there the charge +2 lies 2.24 eV higher. (+1/0) lies 0.56 eV above the valence-band top and 4.40 eV below the conduction-band bottom. (0/−1) lies 0.64 eV above the valence-band top and 4.32 eV below the conduction-band bottom. (−1/−2) lies 3.10 eV above the valence-band top and 1.86 eV below the conduction-band bottom.", "Counting from the valence-band top, the study from r²SCAN's energies, in the same gap, has (+3/+1) at 0.24 eV; (+1/0) at 1.27 eV; (0/−1) at 1.31 eV; (−1/−2) at 3.33 eV; (−2/−4) unsettled at 4.96 eV. Not all of that study's levels are settled.", "At a charge of −2, with four unpaired electrons and 94% of the atoms' spin on one Fe, it has 6 O at 2.07 to 2.19 Å, where Hf had 8 O at 2.13 to 2.25 Å (of which 2 O are now 2.85 Å away). At a charge of −1, with five unpaired electrons and 87% of the atoms' spin on one Fe, it has 6 O at 1.98 to 2.12 Å, where Hf had 8 O at 2.13 to 2.25 Å (of which 2 O are now 2.88 Å away). At a charge of 0, with four unpaired electrons and 89% of the atoms' spin on one Fe, it has 6 O at 1.85 to 2.13 Å, where Hf had 8 O at 2.13 to 2.25 Å (of which 2 O are now 3.02 to 3.05 Å away), and lies 0.4 Å off the site. At a charge of +1, with three unpaired electrons and 88% of the atoms' spin on one Fe, it has 6 O at 1.82 to 1.92 Å, where Hf had 8 O at 2.13 to 2.25 Å (of which 2 O are now 3.09 to 3.15 Å away), and lies 0.5 Å off the site, and 5 O atoms have moved 0.5 to 0.7 Å off their sites. At a charge of +3, with one unpaired electron and 65% of the atoms' spin on one Fe, it has 6 O at 1.81 to 1.98 Å, where Hf had 8 O at 2.13 to 2.25 Å (of which 2 O are now 2.73 to 3.12 Å away), and lies 0.5 Å off the site, and one O atom has moved 1.7 Å off its site, and two O have formed a bond of 1.44 Å.", "At a charge of +4 the run of a structure that isn't among the stable ones in r²SCAN didn't finish soundly, and is left out.", "At a charge of +3, HSE06 leaves a force of 1.4 eV/Å, net of any in the perfect cell, on an atom, so that state might gain up to some tenths of an eV by relaxing.", "At a charge of −4 at least one starting structure didn't settle, or rearranged the whole cell, and is left out. Where Fe has a partly filled d or f shell, its levels are less sure, since its structures and spins come from semilocal functionals, and a hybrid too can misplace such a shell. At a charge of +4 a state with two unpaired electrons lay lowest in PBEsol, but had some of its charge in a band. So the one that was kept, with no unpaired electrons, may be an excited state, and that charge more stable than it seems. At a charge of −4 a state with four unpaired electrons lay lowest in PBEsol, but had some of its charge in a band. So the one that was kept, with two unpaired electrons, may be an excited state, and that charge more stable than it seems.", "These further numbers aren't settled. Another state at a charge of −4 isn't counted, since a carrier is held only weakly or loosely, and a distortion that wasn't calculated might trap it. If it is counted, then by HSE06's own states, at +4, +3, +2, +1, 0, −1, −2 and −4, (−2/−4) lies 0.48 eV below the conduction-band bottom.", "The charge 0 is stable by only 0.04 eV, which is within this method's error, so it may not be stable at all. In such a compound of Ti, HSE06's gap may be too wide as well as too narrow, and the levels' depths err with it."]}, "run_times": {"this_property": ["Our DFT code, r²SCAN single point (12 atoms, 75 k-points): 7 s on 4 vCPUs (Intel Xeon).", "Our DFT code, HSE06 single point with band energies (12 atoms, 4×4×4 k-mesh, bands at 3 k-points): 39 s on 16 vCPUs (AMD EPYC).", "Our DFT code, r²SCAN single point with band energies (12 atoms, 147 k-points, bands at 4 k-points): 9 s on 4 vCPUs (AMD EPYC).", "Our DFT code, r²SCAN DFPT Γ-point phonons, permittivity and Born charges with their ground state (12 atoms, 75 k-points, further k-points of its own for the field's response): 19 s on 16 vCPUs (AMD EPYC).", "pydefect, finite-size charge corrections, 70 runs: 2 to 5 s each on 4 vCPUs, summing to 3.0 min.", "Its runs, timed or not, include those on the perfect crystal, and the semilocal search for the defect's structures."]}}